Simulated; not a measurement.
{"formula": "KTl3Cr2O8", "space_group": "P-3m1", "property": "effective masses", "method": {"name": "r²SCAN without spin–orbit coupling or phonons, as the bare bands' conductivity masses, averaged over each edge's carriers at 300 K", "program": "The DFT code and BoltzTraP2 26.3.1", "known_error": "In our tests against HSE06 with spin–orbit coupling, r²SCAN's mean masses were 8% off for the electrons of 12 semiconductors and 13% off for the holes of nine, which were mostly too light."}, "notes": ["A carrier's mass is the harmonic mean over directions.", "The distance to the next band is the least at one k-point, among the states within 0.1 eV of the edge.", "Spin–orbit coupling on its heavy atoms can change the masses markedly.", "The remaining notes are on the crystal's structure and ground state.", "In a chromate or an alkali metal's vanadate, the gap in r²SCAN can be too wide, as four were by 15 to 23% in our tests.", "With spin–orbit coupling a gap in r²SCAN is usually too narrow, so it needn't be nearer the real one than the gap without."], "values": {"electron_mass_mₑ": 1.7, "electron_masses_by_direction_mₑ": {"in the ab plane": 1.4, "along c": 3.0}, "electron_density_of_states_mass_mₑ": 2.7, "effective_density_of_conduction_states_at_300_K_per_cm3": 1.1e+20, "conduction_bottom_at": "A", "distance_to_the_next_conduction_band_eV": 0.0, "hole_mass_mₑ": 1.6, "hole_masses_by_direction_mₑ": {"in the ab plane": 2.3, "along c": 1.1}, "hole_density_of_states_mass_mₑ": 1.6, "effective_density_of_valence_states_at_300_K_per_cm3": 5.2e+19, "valence_top_at": "Γ", "distance_to_the_next_valence_band_eV": 0.48}, "structure": {"cell": {"a": 5.956, "c": 8.094}, "sites": [["K", "1a", 0, 0, 0], ["Tl", "1b", 0, 0, 0.5], ["Tl", "2d", "1/3", "2/3", 0.1909], ["Cr", "2d", "1/3", "2/3", 0.695], ["O", "2d", "1/3", "2/3", 0.4926], ["O", "6i", 0.1832, 0.8168, 0.7639]], "relaxed_in": "r²SCAN", "starting_structure": "a calculated one from the Alexandria database"}, "ground_state": {"method": "r²SCAN", "program": "dft", "energy_above_hull_meV_per_atom": 3, "magnetic_order": "none"}, "notes_on_the_results": {"notes": ["Two bands meet at the conduction bottom, to within 5 meV."]}, "run_times": {"this_property": ["r²SCAN single point with band energies (14 atoms, 36 k-points, bands at 31 k-points): 7 s on 4 vCPUs (AMD EPYC).", "r²SCAN single point with band energies, 4 runs (14 atoms, 36 k-points): from 10 s (bands at 100 k-points) to 26 s (bands at 320 k-points) on 16 vCPUs (Intel Xeon), summing to 74 s.", "BoltzTraP2, band interpolation and Boltzmann transport (14 atoms, 5 bands, 272 irreducible k-points): 5 s on 4 vCPUs (AMD EPYC).", "Together these used 21 vCPU-minutes."]}}